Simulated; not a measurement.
{"material": "amorphous AlLaO₃ on Ge", "family": "amorphous insulators on silicon, germanium and other cubic channels", "design": {"channel": "Ge", "host": "Al", "guest": "La", "share": 0.5, "nitrogen": 0}, "what": "band alignment of amorphous AlLaO₃ and Ge(001), as the mean of 10 stacks", "method": "A stack is periodic, with two abrupt interfaces on Ge(001), and has no native oxide, interlayer, hydrogen or fixed charge. The insulator has just enough extra anions to take the electrons of the faces' cut bonds. The insulator was melted and quenched between the faces by the learned potential PET-MAD, with every mass set to 25 u, under restraints that keep the channel whole, its back bonds free of anions, the anions apart and the film unpolarised. Then r²SCAN relaxed it for up to about eight steps at one k-point, with the channel's inner planes held, and lined up the two sides by the potentials at their atoms. The insulator's edges are medians over 6 cells of the glass alone, which PET-MAD quenched and r²SCAN relaxed. They are from PBE0 with 1/ε∞ of exact exchange, in one snapshot of PET-MAD's zero-point and 300 K vibrations. The channel's edges are HSE06's at r²SCAN's lattice, with the valence edge raised as spin–orbit coupling raises r²SCAN's. The code is our DFT code, but for the channel's lattice and spin–orbit shift and the glass's ε∞, which are VASP's. The optical permittivity is from r²SCAN in VASP.", "check_against_measurements": {"summary": "This method failed its check, against internal photoemission from one group on 12 channels and photoemission from seven groups on silicon. Between channels, a change in the insulator's conduction edge over the channel's valence edge was 0.68 eV off (root mean square), where 0.5 was allowed and predicting no change gives 0.70. A change of insulator was 0.69 eV off for electrons, against 0.64, and 0.87 for holes, against 0.92. Without silica, both were about twice as far off as predicting no change. Against internal photoemission, the conduction edges of insulators other than silica lay 0.5 eV too low on silicon, on average, and 0.5 eV too high on germanium. Barriers for holes were 0.7 eV too high on average, and Al₂O₃'s and HfO₂'s on silicon 0.9 to 2.3 eV too high. Nine of the alloy channels weren't compared, SiGe among them. The channel's gap, which the barrier for electrons subtracts, is unchecked, as are the density, the permittivity and the bonds.", "properties": {}}, "caveats": ["The potential feels no long-range field, and it sets where the ions near the interface end up, and so the interface's dipole. Melting eight pairs again in r²SCAN moved their mean barriers by up to 0.7 eV, and the standard errors leave that out.", "A stack has a gap if r²SCAN gives it over 0.3 eV at its one k-point. The others are averaged in, and the mean is unsound if they are the majority.", "By our own rule, a cell is partly crystallised if its cations' strongest Bragg peak is over half a perfect crystal's. Glassy ones have 0.15 to 0.4 of it, and some lie between.", "The hybrid's gaps of these glasses can miss those of real films by about 2 eV either way. Silica's is 9.9 eV against a measured 8.9 (Afanas'ev and Stesmans, 2000)."], "against_photoemission": "This very pair wasn't compared. In the check's Al₂O₃ on Ge, the insulator's conduction edge over the channel's valence edge is 0.58 eV above one group's measured value, and the barrier for holes is 0.48 eV above what follows from that group's gap of the insulator. In the check's Hf₂La₂O₇ on Ge, the insulator's conduction edge over the channel's valence edge is 0.71 eV above one group's measured value, and the barrier for holes is 0.65 eV below what follows from that group's gap of the insulator. This design may miss by another amount.", "percent_of_stacks_with_a_gap": 100.0, "channel_gap_ev": 0.618, "values": {"electron_barrier_ev": 3.098, "hole_barrier_ev": 2.426, "insulator_gap_ev": 6.142, "density_g_cm3": 4.78, "optical_permittivity": 3.421}, "standard_errors_of_sampling": {"electron_barrier_ev": 0.103, "hole_barrier_ev": 0.108, "insulator_gap_ev": 0.062, "density_g_cm3": 0.065, "optical_permittivity": 0.039}, "standard_deviation_between_stacks_ev": 0.23, "with_the_glass_edges_from": {"r2scan": {"electron_barrier_ev": 2.429, "hole_barrier_ev": 1.181}, "hse06": {"electron_barrier_ev": 2.752, "hole_barrier_ev": 1.901}, "dielectric_dependent_pbe0_at_rest": {"electron_barrier_ev": 3.229, "hole_barrier_ev": 2.53}}, "partly_crystallised_but_counted_with_the_rest": {"stacks": "0 of 10", "cells_of_the_glass": "0 of 6"}, "definitions": "The barrier for holes is the channel's valence edge less the insulator's, and that for electrons is the insulator's conduction edge less the channel's. By our own rule, the glass's valence edge passes over one filled level for every 20 anions, which in oxides usually puts it 0.2 to 0.7 eV under the highest, and with nitrogen can put it further. Its conduction edge passes over up to as many empty levels that are spread over fewer than ten atoms.", "run_times": ["r²SCAN and HSE06 on the channel's crystal in our DFT code (8 atoms): 44 s on 16 vCPUs (Intel Xeon).", "melt, quench and vibrations of the glass with PET-MAD, 6 runs (105 atoms): 854 to 948 s each on 4 vCPUs (Intel Xeon).", "r²SCAN relaxation of the glass in our DFT code, 6 runs (105 atoms): 147 to 746 s each on 16 vCPUs (AMD EPYC, Intel Xeon).", "levels of the glass in our DFT code, once with HSE06 and twice with dielectric-dependent PBE0, 6 runs (105 atoms): 318 to 396 s each on 16 vCPUs (AMD EPYC, Intel Xeon).", "melt and quench of the insulator on the channel with PET-MAD, 10 runs (234 atoms): 1,223 to 1,320 s each on 16 vCPUs (AMD EPYC).", "r²SCAN relaxation of the stack in our DFT code, 10 runs (234 atoms): 222 to 521 s each on 16 vCPUs (AMD EPYC, Intel Xeon)."]}